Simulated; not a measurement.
{"formula": "AmClF2", "space_group": "Cmcm", "property": "refractive index and optical absorption", "method": {"name": "r²SCAN by independent particles, moved to HSE06's gap, without excitons, local fields, phonons or spin–orbit coupling", "program": "dft", "known_error": "In our test on PbTe, whose gap spin–orbit coupling nearly closes, this method falsely made it a solar cell of 28% efficiency."}, "notes": ["Spin–orbit coupling, which is left out, splits a partly filled f shell, and may change the gap and this spectrum markedly.", "The onsets share the error of HSE06's gap. We have no test on such magnets, and in our tests on four magnetic dioxides of actinides HSE06 missed the measured gap by 0.3 eV on average.", "Coordinates of k are in the reciprocal axes of the conventional cell.", "The remaining notes are on the crystal's structure and ground state.", "Nearly all the compounds of Am from which the hull is built are copies of like elements' compounds, so a missing competing phase is likelier than usual.", "A partly filled 5f shell has several states in r²SCAN, and a calculation can end in one that is up to 0.1 eV per atom above the lowest, with another gap and another ranking of the magnetic orders. In our tests against measurement, r²SCAN bound trivalent americium too weakly, by about 0.8 eV for each Am atom, and tetravalent by 0.4. So it can make americium divalent where it really isn't.", "The ground state's moments on americium are the spins alone, without the orbital moments that spin–orbit coupling brings. In trivalent americium, the usual kind, the orbital moment cancels the spin, so americium may really have no moment.", "r²SCAN puts the filled 5f levels of americium too high and the empty ones too low, so the real gap may be much wider than r²SCAN's, as it was by 1.5 to 2 eV in our tests of three dioxides.", "The ground state's two gaps alone don't show whether spin–orbit coupling has inverted the bands.", "With spin–orbit coupling a gap in r²SCAN is usually too narrow, unless the bands are inverted, so it needn't be nearer the real one than the gap without.", "r²SCAN can choose the wrong magnetic order, or give one to a crystal that really has none."], "caution": "Some of these results are doubtful; see the notes after them.", "values": {"refractive_index_at_long_wavelengths": 1.75, "electronic_permittivity": 3.07, "refractive_index_at_589_nm": 1.78, "refractive_index_at_589_nm_by_polarisation": {"along a": 1.78, "along b": 1.83, "along c": 1.73}, "birefringence_at_long_wavelengths": 0.098, "birefringence_at_589_nm": 0.101, "abbe_number": 36, "onset_of_direct_absorption_at_1_per_μm_eV": 3.33, "onset_above_band_gap_eV": 0.16, "onset_of_direct_absorption_at_10_per_μm_eV": 7.87, "direct_absorption_at_589_nm_per_μm": 0, "efficiency_of_an_ideal_solar_cell_0.5_μm_thick_by_direct_absorption_percent": 1.9}, "structure": {"cell": {"a": 3.909, "b": 10.109, "c": 7.094}, "sites": [["Am", "4c", 0, 0.2274, 0.25], ["Cl", "4c", 0, 0.9487, 0.25], ["F", "8f", 0, 0.3186, 0.5678]], "relaxed_in": "r²SCAN", "starting_structure": "a guess, made by putting other elements into another crystal's structure, with its cell estimated from like compounds, by learned potentials and a fit to DFT's volumes"}, "ground_state": {"method": "r²SCAN", "program": "dft", "energy_above_hull_meV_per_atom": 0, "magnetic_order": "ferromagnetic", "kind_of_order_is_decided_in_this_method": false}, "notes_on_the_results": {"notes": ["Spin–orbit coupling takes much of r²SCAN's gap, so this spectrum, which lacks it, may be far from the real one.", "Every transition is moved up by 2.70 eV, which makes the least direct gap 3.22 eV, as in HSE06. The band gap in HSE06 is 3.17 eV, and without phonons nothing is absorbed between the two.", "The transition across r²SCAN's least direct gap, at the zone-boundary point k = (0, 1, 0), is forbidden or nearly so: its Kane energy 2|p|²/m is under 0.01 eV. No transition at that point up to 3.0 eV higher has a mean Kane energy of 1 eV.", "The polarisations' onsets lie close together: their spread, from where one reaches 1 per μm to where all do, is 0.05 eV.", "Up to 10 eV, the mean ε₂, smoothed by 0.1 eV, has peaks of 0.62 at 3.6 eV, 0.33 at 4.2 eV, 0.30 at 5.7 eV and 2.6 at 8.5 eV.", "Sunlight (AM1.5G) offers 1.1 mA/cm² above the band gap of 3.17 eV, of which a film 500 nm thick on a mirror, with no reflection at its front, absorbs 0.7 by direct transitions. With only the radiative loss of a perfect absorber with that gap, a film's efficiency would be 1.9%. That is as uncertain as the absorption near the edge.", "The shift exceeds the gap that it corrects, so the strength of the absorption near the edge is uncertain. Where that absorption is strong, the index is uncertain too, even at long wavelengths. In a magnet one shift for all transitions is crude, and those within an ion's own shell, which colour many such crystals, are missing. With Am, spin–orbit coupling could lower the edge by anything from almost nothing to about 1.2 eV, and no value from this spectrum is corrected for that. If p, d or f levels of Am form a band edge, spin–orbit coupling mixes them, which can brighten a weak or forbidden transition, though not one that parity forbids. r²SCAN misplaces the f levels of Am, so the transitions from or to them are unreliable.", "The remaining notes are on the crystal's structure and ground state.", "The magnetic order is undecided, since the lowest states are too close to rank with confidence."]}, "run_times": {"this_property": ["HSE06 single point with band energies, 2 runs (8 atoms, 48 k-points, bands at 2 k-points, spin-polarised): 2.4 to 4.5 min each on 16 vCPUs (Intel Xeon).", "PBEsol+U single point, 2 runs (8 atoms, 24 k-points, spin-polarised): 12 to 15 s each on 4 vCPUs (Intel Xeon).", "PBEsol+U search for the lowest filling of the orbitals (8 atoms, 24 k-points, spin-polarised, light settings): 79 s on 4 vCPUs (Intel Xeon).", "r²SCAN single point with independent-particle optics, 2 runs (8 atoms, 384 k-points, spin-polarised): 1.9 min (1 k-point for the optics, 36 empty bands) and 13 min (53 empty bands, k·p interpolation between the k-points) on 4 vCPUs (Intel Xeon).", "Together these used 3.0 vCPU-hours."]}}